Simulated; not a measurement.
{"formula": "Ba4PtTi2O10", "space_group": "Cmce", "property": "point defect", "of": {"defect": "Tm on Pt's site"}, "method": {"name": "HSE06 supercell at one k-point, with the atoms held where r²SCAN left them after a search in PBEsol, and corrected for its size, with the 4f electrons of Tm held in the core, as many as Tm³⁺ has", "program": "VASP 6.6.1, with our DFT code for the band gap and the permittivities, and pydefect 0.10.1 for the correction", "known_error": "This sort of defect wasn't checked systematically, but donors' levels deeper than 0.1 eV were 0.3 eV from measured ones on average, and anion vacancies' 0.5 eV; any level at which the 4f shell of Tm gains or loses an electron is missing, and so is any charge that needs one."}, "notes": ["Charges from +1 to −1 were calculated, in a supercell of 102 atoms whose images lie 11.0 Å apart. There, at one mean-value k-point, away from Γ, VASP relaxed nine defect structures with PBEsol, and then, with r²SCAN, the best at each charge that the defect held. A relaxation stops, often at its first step in the second functional, once it is predicted to gain under 4 meV more in the first or 8 meV in the second, and that gain is counted. One that runs out of steps may have up to 50 meV left. The size correction (after Kumagai and Oba) uses a static permittivity of 17 to 35 by axis.", "The 4f electrons of Tm are held in the core, so any band edge, level or trapping that they would bring is left out.", "This Tm has no valence electron left to give once the defect's charge is −1, so at +1 the further holes are on the host's atoms. Only the nearest neighbours are listed, so longer bonds may be left out.", "In such a compound of Pt and Ti, HSE06's gap may be too wide as well as too narrow, and the levels' depths err with it.", "The remaining notes are on the crystal's structure and ground state.", "In our tests on compounds of Rh, Ir, Pd, Pt or Au with oxygen or a halogen, the gap in r²SCAN was typically 30 to 50% narrower than HSE06's, which may itself be too wide.", "With spin–orbit coupling a gap in r²SCAN is usually too narrow, so it needn't be nearer the real one than the gap without."], "caution": "Some of these results are doubtful; see the notes after them.", "structure": {"cell": {"a": 5.786, "b": 13.403, "c": 13.134}, "sites": [["Ba", "8f", 0, 0.0306, 0.3593], ["Ba", "8f", 0, 0.2346, 0.1049], ["Pt", "4a", 0, 0, 0], ["Ti", "8f", 0, 0.1368, 0.8444], ["O", "8e", 0.25, 0.3767, 0.25], ["O", "8f", 0, 0.0352, 0.151], ["O", "8f", 0, 0.2302, 0.351], ["O", "16g", 0.2251, 0.1095, 0.9615]], "relaxed_in": "r²SCAN", "starting_structure": "a calculated one from the Materials Project"}, "values": {"host_band_gap_eV": 3.71, "stable_charges": null, "transition_levels": [{"charges": "+1/-1", "above_valence_band_eV": null, "below_conduction_band_eV": null}]}, "ground_state": {"method": "r²SCAN", "program": "our DFT code", "energy_above_hull_meV_per_atom": 0, "magnetic_order": "none"}, "notes_on_the_results": {"notes": ["VASP then ran HSE06 on three of the defect's structures and on the perfect cell, with the atoms held. Those are the states that were stable in r²SCAN or might become so, and the hybrid hasn't tested any other charge. The valence-band top is the perfect cell's highest level, moved by r²SCAN's step from its k-point to the true top, and the gap of 3.7 eV is HSE06's by our DFT code. These values leave out spin–orbit coupling, which narrows the ground state's gap by 0.11 eV.", "The study in r²SCAN has these doubts. A hole traps itself beside it by 0.23 eV, and in the perfect crystal by 0.55 eV, so the defect hardly binds it, and the energy and levels at a charge of 0 aren't counted. The hybrid ran only on its structures, so a level beside a charge of 0 isn't settled here either.", "As the Fermi level rises through the gap, the defect's charge seems to go from +1 to −1. (+1/−1) isn't settled, and came out 0.24 eV above the valence-band top and 3.46 eV below the conduction-band bottom. It takes more than one electron at once, but there the charge 0 lies 0.07 eV higher, so near that a negative U isn't shown.", "Counting from the valence-band top, the study from r²SCAN's energies, in the same gap, has (0/−1) at 0.23 eV. That study's energy at a charge of 0 isn't plain r²SCAN's, whose self-interaction tends to spread a carrier. The trapped hole's energy is taken from its orbital, as calculated in the same structure without that carrier. Not all of that study's levels are settled.", "At a charge of −1, it has 6 O at 2.18 Å, where Pt had 6 O at 2.03 Å. At a charge of +1, it has 6 O at 2.08 to 2.27 Å, where Pt had 6 O at 2.03 Å, and 2 O atoms have moved 0.8 Å off their sites, and two O have formed a bond of 1.53 Å.", "No starting structure put a second hole into the first one's distortion, so a state with two may lie lower than any here, which would deepen its level or add one.", "The remaining notes are on the crystal's structure and ground state.", "The ground state's band edges weren't searched for again with spin–orbit coupling, so its gap with that may be too wide."]}, "run_times": {"this_property": ["Our DFT code, HSE06 single point with band energies (34 atoms, 24 k-points, bands at 1 k-point): 3.3 min on 32 vCPUs (AMD EPYC).", "Our DFT code, r²SCAN single point with band energies (34 atoms, 75 k-points, bands at 4 k-points): 15 s on 16 vCPUs (AMD EPYC).", "Our DFT code, r²SCAN DFPT Γ-point phonons, permittivity and Born charges with their ground state (34 atoms, 30 k-points, further k-points of its own for the field's response): 3.3 min on 16 vCPUs (AMD EPYC).", "pydefect, finite-size charge corrections, 16 runs: 2 to 5 s each on 4 vCPUs (AMD EPYC), summing to 53 s.", "Its runs, timed or not, include those on the perfect crystal, and the semilocal search for the defect's structures."]}}